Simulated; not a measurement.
{"formula": "SrCoAgP", "space_group": "P4/nmm", "property": "electric field gradients and quadrupole couplings", "method": {"name": "r²SCAN", "program": "dft", "known_error": "In our tests on 74 crystals, none a known magnet or with a U, 83 quadrupole couplings lay typically 10% from the measured ones, but small ones can be far off, and in four salts with nearly degenerate d orbitals Fe's Mössbauer splittings were mostly 1.6 to 3 times too large."}, "notes": ["The gradients are for atoms at rest. Vzz is the tensor's principal value of largest size. A coupling is the size of eQVzz/h, for the isotope's tabulated quadrupole moment Q (Stone, IAEA, INDC(NDS)-0833, 2021).", "The gradients are those of the magnetic state, whose order, uneven filling of the orbitals or slight distortion can give a site a gradient or an asymmetry that the structure's symmetry forbids. Where it makes a site's atoms differ, the largest is given. An NQR line leaves out the hyperfine field of that order, which would split it.", "The remaining notes are on the crystal's structure and ground state.", "r²SCAN puts the magnetic metals Cr, Fe and Co too low in energy beside many of their compounds, so one that has been made can seem unstable, most of all where that element is among its competing phases.", "r²SCAN can give a metal moments that are too large, or that the real one lacks, and can choose the wrong order."], "caution": "Some of these results are doubtful; see the notes after them.", "structure": {"origin_choice": 2, "cell": {"a": 3.823, "c": 11.028}, "sites": [["Sr", "2c", 0.25, 0.25, 0.2442], ["Co", "2a", 0.75, 0.25, 0], ["Ag", "2b", 0.75, 0.25, 0.5], ["P", "2c", 0.25, 0.25, 0.8985]], "relaxed_in": "r²SCAN", "starting_structure": "a calculated one from the Alexandria database"}, "values": {"sites": {"Sr": {"Vzz_1e21_V_per_m2": -5.66, "asymmetry": 0.0, "isotope": "87Sr", "quadrupole_coupling_size_MHz": 41.7, "highest_NQR_line_MHz": 6.95}, "Co": {"Vzz_1e21_V_per_m2": -2.13, "asymmetry": 0.0, "Vzz_axis": "along c", "isotope": "59Co", "quadrupole_coupling_size_MHz": 21.6, "highest_NQR_line_MHz": 4.64}, "Ag": {"Vzz_1e21_V_per_m2": 11.0, "asymmetry": 0.0}, "P": {"Vzz_1e21_V_per_m2": 0.1, "asymmetry": 0.0}}}, "ground_state": {"method": "r²SCAN", "program": "dft", "energy_above_hull_meV_per_atom": 69, "magnetic_order": "antiferromagnetic", "kind_of_order_is_decided_in_this_method": false}, "notes_on_the_results": {"notes": ["By Löwdin's projections, Co's d orbitals hold 7.98 electrons, and dxy + dx²−y² − (dxz + dyz)/2 − dz² is −0.20, with z along the axis of Vzz. These counts move charge from anions to cations, so they compare only between sites with like neighbours, and to about 0.03 electron. A positive imbalance makes Vzz more positive, but uneven p orbitals, which aren't counted, often outweigh it.", "At Sr, Ag and P, a coarser mesh of k-points may change the gradient by up to a quarter, or by 0.04 × 10²¹ V/m² where it is small.", "The remaining notes are on the crystal's structure and ground state.", "The magnetic order is undecided, since the lowest states are too close to rank with confidence."]}, "run_times": {"this_property": ["r²SCAN single point with electric field gradients, 2 runs (16 atoms, spin-polarised): 23 s (324 k-points) and 28 s (576 k-points) on 16 vCPUs (AMD EPYC).", "r²SCAN single point (16 atoms, 400 k-points, spin-polarised): 35 s on 16 vCPUs (AMD EPYC).", "Together these used 23 vCPU-minutes."]}}